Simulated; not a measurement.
{"formula": "Co2Fe3V(PO4)6", "space_group": "P1", "property": "relaxed structure and formation energy", "method": {"name": "r²SCAN+U (U = 2.3 eV on Co, 2.5 eV on Fe and 1 eV on V)", "program": "dft", "known_error": "On oxides and halides with a U in our tests, it missed measured formation enthalpies by 0.03 eV per atom and volumes by 1% on average. Its competing phases and elements may have used any of our builds. Put on one zero, their energies agreed within 0.13 meV per atom in nine of ten, but about one magnetic run in fifty ended in another state."}, "notes": ["A learned potential took the relaxation's first steps, and DFT finished it. No distortion of lower symmetry was looked for, except any that an order of spins or orbitals brings, so the crystal may be unstable against one.", "The hull is built from a list of measured and predicted phases of these elements, in the same method. Most of those were relaxed by a learned potential and then loosely by DFT, which in a few left the potential's cell as it was.", "The energies of the metals with a U, and of O₂, F₂ and Cl₂, each have a shift that is fitted to measured formation enthalpies.", "A label such as Co1 counts that element's sites, in the structure's order.", "The formation energy is relative to Co's fitted energy, Fe's fitted energy, V's fitted energy, black P (measured enthalpies usually start from red P or else from white P, which lies higher) and O₂'s fitted energy.", "In our tests on oxides, the gap in r²SCAN with a U missed measured ones by 0.5 eV on average, and was about as often too wide as too narrow.", "r²SCAN+U can choose the wrong magnetic order, or give one to a crystal that really has none.", "With a U, an order of the d orbitals can distort a crystal far more than it really does."], "caution": "Some of these results are doubtful; see the notes after them.", "structure": {"cell": {"a": 8.4, "b": 8.422, "c": 8.424, "alpha": 60.92, "beta": 60.97, "gamma": 60.97}, "sites": [["Co", "1a", 0, 0, 0], ["Co", "1a", 0.4994, 0.498, 0.498], ["Fe", "1a", 0.1409, 0.1416, 0.1409], ["Fe", "1a", 0.6425, 0.6435, 0.6426], ["Fe", "1a", 0.8548, 0.854, 0.8539], ["V", "1a", 0.3534, 0.3527, 0.3513], ["P", "1a", 0.0447, 0.7446, 0.4532], ["P", "1a", 0.2453, 0.5434, 0.9519], ["P", "1a", 0.4541, 0.0453, 0.744], ["P", "1a", 0.543, 0.9525, 0.2454], ["P", "1a", 0.7447, 0.4542, 0.0442], ["P", "1a", 0.9531, 0.2451, 0.5432], ["O", "1a", 0.0013, 0.1715, 0.3899], ["O", "1a", 0.0138, 0.7998, 0.6152], ["O", "1a", 0.0576, 0.9061, 0.2575], ["O", "1a", 0.0899, 0.7393, 0.9503], ["O", "1a", 0.1227, 0.3189, 0.4837], ["O", "1a", 0.1718, 0.3902, 0.9988], ["O", "1a", 0.247, 0.5819, 0.428], ["O", "1a", 0.257, 0.0599, 0.9038], ["O", "1a", 0.3178, 0.4832, 0.1225], ["O", "1a", 0.3906, 0.0002, 0.1701], ["O", "1a", 0.4085, 0.5544, 0.7596], ["O", "1a", 0.4309, 0.2464, 0.5797], ["O", "1a", 0.4826, 0.1227, 0.3181], ["O", "1a", 0.4986, 0.8915, 0.6711], ["O", "1a", 0.5522, 0.76, 0.4087], ["O", "1a", 0.5804, 0.4286, 0.2453], ["O", "1a", 0.6153, 0.015, 0.8006], ["O", "1a", 0.6721, 0.4984, 0.8901], ["O", "1a", 0.7404, 0.9498, 0.0914], ["O", "1a", 0.7593, 0.4073, 0.5542], ["O", "1a", 0.7991, 0.6158, 0.0157], ["O", "1a", 0.8913, 0.6712, 0.4966], ["O", "1a", 0.9052, 0.2583, 0.0586], ["O", "1a", 0.9517, 0.0897, 0.7394]], "relaxed_in": "r²SCAN+U (U = 2.3 eV on Co, 2.5 eV on Fe and 1 eV on V)", "before_relaxation": {"source": "a calculated one from the Materials Project", "space_group": "R3", "cell": {"a": 8.626, "c": 20.432}, "sites": [["Co", "3a", 0, 0, 0], ["Co", "3a", 0, 0, 0.4997], ["Fe", "3a", 0, 0, 0.1433], ["Fe", "3a", 0, 0, 0.3543], ["Fe", "3a", 0, 0, 0.6429], ["V", "3a", 0, 0, 0.8551], ["P", "9b", 0.0381, 0.6677, 0.9146], ["P", "9b", 0.04, 0.3718, 0.4151], ["O", "9b", 0.0106, 0.1945, 0.8098], ["O", "9b", 0.012, 0.8359, 0.9223], ["O", "9b", 0.0203, 0.1839, 0.4275], ["O", "9b", 0.1344, 0.6668, 0.977], ["O", "9b", 0.1417, 0.6778, 0.8533], ["O", "9b", 0.1438, 0.4636, 0.3537], ["O", "9b", 0.1653, 0.6783, 0.2389], ["O", "9b", 0.1662, 0.4839, 0.7397]]}}, "values": {"formation_energy_eV_per_atom": -2.192, "energy_above_hull_meV_per_atom": 28, "band_gap_eV": 1.36, "gap_is_direct": false, "least_direct_gap_eV": 1.37, "density_g_per_cm3": 3.5, "volume_Å3_per_atom": 11.96, "magnetic_order": "ferrimagnetic", "kind_of_order_is_decided_in_this_method": false, "net_moment_μB_per_formula_unit": 1.0, "dimensions_of_bonding": 3, "is_polar": true, "nearest_neighbours_Å": {"P–O": 1.5, "V–O": 1.79, "Fe–O": 1.91, "Co–O": 2.12}, "neighbours": {"Co1": "6 O (2 at 2.12, 3 at 2.13 and 1 at 2.14 Å) [CoO₆ octahedron, angles 75 to 106°]", "Co2": "6 O at 2.15 to 2.18 Å", "Fe1 and Fe2": "6 O at 1.91 to 2.08 Å [FeO₆ octahedron, angles 78 to 100°]", "Fe3": "6 O at 1.93 to 2.13 Å [FeO₆ octahedron, uneven bonds, angles 76 to 100°]", "V": "6 O (3 at 1.79, 1 at 1.95 and 2 at 1.98 Å) [VO₆ octahedron, uneven bonds, angles 78 to 97°]", "P1, P2, P3, P4, P5 and P6": "4 O at 1.50 to 1.59 Å", "O1, O2, O6, O10, O14, O17, O18, O21 and O22": "1 P at 1.50 to 1.52 Å and 1 Fe at 1.91 to 1.93 Å (P–O–Fe 150 to 154°)", "O3, O4, O8, O11, O15, O19, O20, O23 and O24": "1 P at 1.53 to 1.54 Å, 1 Fe at 2.04 to 2.13 Å and 1 Co at 2.12 to 2.17 Å", "O5, O9 and O13": "1 P at 1.59 Å and 1 V at 1.79 Å (P–O–V 157 to 158°)", "O7, O12 and O16": "1 P at 1.58 Å, 1 V at 1.95 to 1.98 Å and 1 Co at 2.16 to 2.18 Å"}, "shortest_distances_of_other_pairs_Å": {"Co–Fe": 2.89, "Co–V": 2.99}, "lowest_mixture_of_other_formulas": [{"formula": "Co3Fe4(PO4)6", "space_group": "P-1", "share_of_atoms": 0.685, "formation_energy_eV_per_atom": -2.156, "structure_is_from": "the Materials Project"}, {"formula": "VO(PO4)", "space_group": "P4/n", "share_of_atoms": 0.194, "formation_energy_eV_per_atom": -2.397, "structure_is_from": "the Materials Project"}, {"formula": "FeP3O9", "space_group": "Cc", "share_of_atoms": 0.12, "formation_energy_eV_per_atom": -2.302, "structure_is_from": "the Materials Project"}], "energy_above_that_mixture_meV_per_atom": 28}, "notes_on_the_results": {"notes": ["The crystal's structure is within 0.1 Å of space group R3.", "The crystal's relaxation began in space group R3 with 36 atoms in the primitive cell, and didn't keep that symmetry.", "Through its 6 O, Co1 shares faces with 2 Fe, and corners with 6 P. Through its 6 O, Co2 shares faces with 1 Fe and 1 V, and corners with 6 P. Through its 6 O, each Fe shares a face with 1 Co, and corners with 6 P. Through its 6 O, V shares a face with 1 Co, and corners with 6 P. Through its 4 O, each P shares corners with 2 Co, 3 Fe and 1 V.", "No other structure of this formula was found to lie lower.", "The magnetic order is undecided, since the lowest states are too close to rank with confidence.", "Occupations of the d shells' natural orbitals, out of 1 for each spin, with U = 2.3 eV on Co and 2.5 eV on Fe and 1 eV on V: Co2, majority 1.00 × 3, 0.99 × 2 and minority 1.00, 0.99, 0.09 × 2, 0.02; Co1, majority 1.00 × 2, 0.99 × 3 and minority 1.00, 0.99, 0.09 × 2, 0.03; Fe2, majority 1.00, 0.99 × 4 and minority 0.21 × 2, 0.11, 0.10, 0.08; Fe3, majority 1.00, 0.99 × 4 and minority 0.21 × 2, 0.11, 0.10, 0.07. Other sites are left out.", "The electrons with a U may settle in several states, and this is the lowest that a search found in this cell. The orbitals with a U have less symmetry than the starting structure, and the atoms were free to follow.", "The band gap is indirect, from a point near k = (0.17, 0.5, 0.45) to the zone-boundary point k = (0.5, 0.5, 0.5). At their nearest, the two edges' k-points lie 0.28 Å⁻¹ apart. Both edges of the gap belong to the minority spin. The least direct gap within one spin lies at a point near k = (0.21, 0.49, 0.44). Here k is in the reciprocal axes of the conventional cell."]}, "run_times": {"relaxation_and_ground_state": ["The learned potential PET-OMat, first guess at the structure, which DFT may not use (36 atoms): 12 s on 4 vCPUs (AMD EPYC).", "r²SCAN+U single point (36 atoms, 3×3×3 k-mesh, spin-polarised): 79 s on 16 vCPUs (AMD EPYC).", "r²SCAN+U search for the lowest filling of the orbitals, 3 runs (36 atoms, spin-polarised, light settings): from 1.7 min (8 k-points) to 34 min (9 k-points) on 4 vCPUs (AMD EPYC), summing to 49 min.", "r²SCAN+U single point, 53 runs: from 23 s (36 atoms, 3×3×3 k-mesh, spin-polarised, light settings) to 1.8 min (72 atoms, 18 k-points, spin-polarised, light settings) on 16 vCPUs (AMD EPYC), summing to 42 min.", "r²SCAN+U relaxation, 7 runs (spin-polarised): from 82 s (36 atoms, 3×3×3 k-mesh, 7 steps) to 7.8 min (72 atoms, 72 k-points, 5 steps) on 16 vCPUs (AMD EPYC), summing to 28 min.", "r²SCAN+U single point with band energies, 3 runs (36 atoms, 144 k-points, spin-polarised): from 2.4 min (bands at 59 k-points) to 3.8 min (bands at 120 k-points) on 16 vCPUs (AMD EPYC), summing to 9.3 min.", "Together these used 25 vCPU-hours."]}}